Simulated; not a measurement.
{"formula": "NaCdScF6", "space_group": "P4_2nm", "property": "electric field gradients and quadrupole couplings", "method": {"name": "r²SCAN", "program": "dft", "known_error": "In our tests on 74 crystals, 83 quadrupole couplings of various elements lay typically 10% from the measured ones, and within 25% four times in five, though small ones can be far off."}, "notes": ["The gradients are for atoms at rest. Vzz is the tensor's principal value of largest size. A coupling is the size of eQVzz/h, for the isotope's tabulated quadrupole moment Q (Stone, IAEA, INDC(NDS)-0833, 2021). A site's number counts its element's sites in the structure's order.", "The remaining notes are on the crystal's structure and ground state.", "The gap of a halide in r²SCAN is typically 25 to 35% too narrow, by our tests."], "caution": "Some of these results are doubtful; see the notes after them.", "values": {"sites": {"Na": {"Vzz_1e21_V_per_m2": 0.57, "asymmetry": 0.87, "Vzz_axis": "at right angles to c", "isotope": "23Na", "quadrupole_coupling_size_MHz": 1.44, "highest_NQR_line_MHz": 0.804}, "Cd": {"Vzz_1e21_V_per_m2": 4.52, "asymmetry": 0.07}, "Sc": {"Vzz_1e21_V_per_m2": 1.97, "asymmetry": 0.72, "isotope": "45Sc", "quadrupole_coupling_size_MHz": 10.5, "highest_NQR_line_MHz": 2.12}, "F1": {"Vzz_1e21_V_per_m2": -3.92, "asymmetry": 0.99}, "F2": {"Vzz_1e21_V_per_m2": 5.45, "asymmetry": 0.55}, "F3": {"Vzz_1e21_V_per_m2": 5.43, "asymmetry": 0.57}}}, "structure": {"cell": {"a": 5.025, "c": 10.109}, "sites": [["Na", "2a", 0, 0, 0], ["Cd", "2a", 0, 0, 0.3309], ["Sc", "2a", 0, 0, 0.6656], ["F", "4c", 0.185, 0.185, 0.5128], ["F", "4c", 0.1902, 0.1902, 0.8146], ["F", "4c", 0.2154, 0.2154, 0.1697]], "relaxed_in": "r²SCAN", "starting_structure": "a calculated one from the Alexandria database"}, "ground_state": {"method": "r²SCAN", "program": "dft", "energy_above_hull_meV_per_atom": 20, "magnetic_order": "none"}, "notes_on_the_results": {"notes": ["Where the asymmetry is near 1, Vzz's sign and axis say little."]}, "run_times": {"this_property": ["r²SCAN single point with electric field gradients (18 atoms, 144 k-points): 28 s on 4 vCPUs (Intel Xeon)."]}}